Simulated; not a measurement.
{"material": "Mg₂Cu on diamond(001)", "family": "contacts to diamond", "design": {"semiconductor": "diamond", "face": "(001)", "contact": "Mg2Cu", "termination": null}, "name": "Mg₂Cu on diamond(001)", "semiconductor": "diamond", "semiconductor_face": "(001)", "contact": "Mg2Cu", "contact_structure": "relaxed from COD 1525235", "contact_space_group": "Fddd", "spin": "none, so any magnetic order is left out", "terminating_element": null, "segregated_element": null, "method": "Periodic cells of alternating semiconductor and contact, each with two interfaces and its own orientation of the contact, which takes the strain. The learned potential PET-MAD chose each cell's endings and arrangement. Our DFT code then relaxed all but the semiconductor's middle in r²SCAN (PAW, 480 eV). A barrier joins r²SCAN's Fermi level to the bulk's HSE06 band edges through the electrostatic potential in that middle, with spin–orbit coupling in the valence edge. It and the interface energy are means of the cell's two interfaces. The interface energy is against the bulk semiconductor and the strained contact, whose strain energy is the learned potential's, at the chemical potentials given, which are in the middle of any range that is left free, and against the pure element for any added atoms. That with no reservoir has each cell at the potentials that favour it least, of those that the two crystals allow. A relaxation has settled once its forces are under 0.12 eV/Å and the next step promises under 0.03 eV, or once they are under 0.35 eV/Å and two steps have gained under 0.03 eV.", "check_against_measurements": {"summary": "This method failed its comparison with measurements on such contacts. Against published hole barriers of 38 contacts on bare or terminated diamond, it was 0.62 eV off (root mean square), and 0.31 eV too high on average. The difference between two contacts or terminations was 0.66 eV off, which ties with the 0.67 eV of predicting none. Compounds and interface energies are unchecked. That comparison came before terminated faces were made to keep their order, and a rerun of most of those cases was no better. The calculated gap is 5.30 eV, against a measured 5.47 (as quoted by Baumann and Nemanich, Journal of Applied Physics 83, 2072, 1998). So these values are this method's, and aren't known to be a real contact's.", "properties": {}}, "notes": ["with one cell, the barrier is that of the arrangement found, and another search could give a different one", "every interface is clean and at 0 K; the search lets the outer 3 to 4 Å of each crystal mix, which for a reactive metal can take up most or all of the contact, as that may be only 11 Å thick", "the search is short and can miss the lowest arrangement, and the barriers have no image lowering or band bending", "the k-mesh is shifted to leave out the zone's centre, so states at a band's very edge aren't sampled; a negative barrier means that the Fermi level lies in the band, and its size is rough", "VASP supplied the band edges' small steps from the k-mesh to the true extrema, and the spin–orbit shift"], "electron_barrier_eV": 4.51, "hole_barrier_eV": 0.78, "hse06_band_gap_eV": 5.3, "interface_energy_J_per_m2": 3.77, "interface_energy_with_no_reservoir_J_per_m2": 3.77, "values_are": "means over the cells", "cells_without_a_result": 0, "barrier_standard_error_eV": 0.14, "barrier_standard_error_is": "from the 0.14 eV by which such a contact's cells usually scatter", "chemical_potentials_against_the_elements_eV": {"C": 0.0, "Mg": -0.07, "Cu": -0.15}, "cells": [{"contact_face": "(011)", "contact_strains_percent": [-0.7, -3.7], "area_angstrom2": 50.7, "formula": "C176Cu16Mg32", "electron_barrier_eV": 4.51, "hole_barrier_eV": 0.78, "interface_energy_J_per_m2": 3.77, "k_mesh": [6, 4, 1], "largest_force_eV_per_angstrom": 0.27, "relaxation_settled": true, "thickest_mixed_layer_angstrom": 0.0, "contact_atoms": 48, "contact_atoms_over_3.6_angstrom_from_the_semiconductors": 36, "structure_from_the_learned_potential": {"lattice_angstrom": [[5.035, 0.0, 0.0], [0.0, 10.071, 0.0], [-1.073, -2.362, 36.403]], "species": ["Mg", "Mg", "Cu", "Cu", "Mg", "Mg", "Mg", "Mg", "Cu", "Cu", "Mg", "Mg", "C", "C", "C", "C", "C", "C", "C", "C", "C", "C", "C", "C", "C", "C", "C", "C", "C", "C", "C", "C", "C", "C", "C", "C", "C", "C", "C", "C", "C", "C", "C", "C", "C", "C", "C", "C", "C", "C", "C", "C", "C", "C", "C", "C", "C", "C", "C", "C", "C", "C", "C", "C", "C", "C", "C", "C", "C", "C", "C", "C", "C", "C", "C", "C", "C", "C", "C", "C", "C", "C", "C", "C", "C", "C", "C", "C", "C", "C", "C", "C", "C", "C", "C", "C", "C", "C", "C", "C", "C", "C", "C", "C", "C", "C", "C", "C", "C", "C", "C", "C", "C", "C", "C", "C", "C", "C", "C", "C", "C", "C", "C", "C", "C", "C", "C", "C", "C", "C", "C", "C", "C", "C", "C", "C", "C", "C", "C", "C", "C", "C", "C", "C", "C", "C", "C", "C", "C", "C", "C", "C", "C", "C", "C", "C", "C", "C", "C", "C", "C", "C", "C", "C", "C", "C", "C", "C", "C", "C", "C", "C", "C", "C", "C", "C", "C", "C", "C", "C", "C", "C", "C", "C", "C", "C", "C", "C", "Mg", "Mg", "Cu", "Cu", "Mg", "Mg", "Mg", "Mg", "Cu", "Cu", "Mg", "Mg", "Mg", "Mg", "Cu", "Cu", "Mg", "Mg", "Mg", "Mg", "Cu", "Cu", "Mg", "Mg", "Mg", "Mg", "Cu", "Cu", "Mg", "Mg", "Mg", "Mg", "Cu", "Cu", "Mg", "Mg"], "cartesian_positions_angstrom": [[0.518, 9.372, -13.748], [4.515, 4.333, -13.747], [3.0, -0.013, -13.422], [2.034, 5.02, -13.423], [1.689, 2.28, -13.384], [3.343, 7.316, -13.384], [3.956, 1.808, -11.57], [1.081, 6.838, -11.574], [3.96, 8.984, -11.411], [1.068, 3.947, -11.411], [1.462, 0.069, -10.955], [3.581, 5.101, -10.955], [2.508, 3.319, -9.743], [0.027, 3.322, -9.749], [2.539, 8.357, -9.751], [5.023, 8.35, -9.75], [2.536, 1.693, -9.732], [2.51, 6.733, -9.738], [0.024, 1.675, -9.715], [5.022, 6.703, -9.72], [3.788, 3.682, -8.933], [1.264, 8.718, -8.94], [3.79, 1.349, -8.914], [1.272, 3.674, -8.907], [1.271, 1.358, -8.906], [3.779, 8.708, -8.91], [1.256, 6.391, -8.916], [3.772, 6.394, -8.908], [1.264, -0.003, -8.095], [3.778, -0.008, -8.105], [1.264, 5.034, -8.1], [3.776, 5.038, -8.096], [1.26, 7.555, -7.917], [3.787, 2.512, -7.916], [3.776, 7.558, -7.9], [1.272, 2.52, -7.904], [2.524, 10.068, -7.181], [5.042, 5.035, -7.175], [5.038, 10.064, -7.17], [2.518, 5.034, -7.175], [2.514, 7.55, -7.067], [5.039, 7.558, -7.066], [0.01, 2.515, -7.067], [2.527, 2.52, -7.068], [0.004, 3.791, -6.231], [5.041, 1.243, -6.226], [2.521, 1.24, -6.232], [2.525, 3.791, -6.225], [2.518, 8.825, -6.227], [2.518, 6.276, -6.231], [5.038, 8.828, -6.22], [0.003, 6.279, -6.228], [1.266, 1.244, -5.34], [3.784, 3.791, -5.338], [1.264, 3.795, -5.342], [3.781, 1.242, -5.34], [3.779, 8.831, -5.336], [3.778, 6.279, -5.338], [1.26, 8.826, -5.338], [1.264, 6.275, -5.34], [1.26, 2.519, -4.455], [1.259, 7.552, -4.456], [3.775, 7.556, -4.458], [3.778, 2.517, -4.457], [3.778, 5.032, -4.444], [3.777, 0.004, -4.443], [1.261, -0.001, -4.445], [1.258, 5.035, -4.446], [2.518, 7.553, -3.561], [2.518, 0.0, -3.561], [2.518, 2.518, -3.561], [2.518, 5.036, -3.561], [0.0, 7.553, -3.561], [0.0, 0.0, -3.561], [0.0, 2.518, -3.561], [5.036, 5.036, -3.561], [2.518, 8.812, -2.67], [2.518, 1.259, -2.67], [2.518, 3.777, -2.67], [2.518, 6.294, -2.67], [0.0, 8.812, -2.67], [0.0, 1.259, -2.67], [5.036, 3.777, -2.67], [5.036, 6.294, -2.67], [3.777, 6.294, -1.78], [3.777, 8.812, -1.78], [3.777, 1.259, -1.78], [3.777, 3.777, -1.78], [1.259, 6.294, -1.78], [1.259, 8.812, -1.78], [1.259, 1.259, -1.78], [1.259, 3.777, -1.78], [3.777, 7.553, -0.89], [3.777, 10.071, -0.89], [3.777, 2.518, -0.89], [3.777, 5.036, -0.89], [1.259, 7.553, -0.89], [1.259, 10.071, -0.89], [1.259, 2.518, -0.89], [1.259, 5.036, -0.89], [0.0, 5.036, 0.0], [0.0, 7.553, 0.0], [0.0, 0.0, 0.0], [0.0, 2.518, 0.0], [2.518, 5.036, 0.0], [2.518, 7.553, 0.0], [2.518, 0.0, 0.0], [2.518, 2.518, 0.0], [0.0, 6.294, 0.89], [0.0, 8.812, 0.89], [0.0, 1.259, 0.89], [5.036, 3.777, 0.89], [2.518, 6.294, 0.89], [2.518, 8.812, 0.89], [2.518, 1.259, 0.89], [2.518, 3.777, 0.89], [1.259, 3.777, 1.78], [1.259, 6.294, 1.78], [1.259, 8.812, 1.78], [1.259, 1.259, 1.78], [3.777, 3.777, 1.78], [3.777, 6.294, 1.78], [3.777, 8.812, 1.78], [3.777, 1.259, 1.78], [1.259, 5.036, 2.67], [1.259, 7.553, 2.67], [1.259, 0.0, 2.67], [1.259, 2.518, 2.67], [3.777, 5.036, 2.67], [3.777, 7.553, 2.67], [3.777, 0.0, 2.67], [3.777, 2.518, 2.67], [2.518, 2.518, 3.561], [2.518, 5.036, 3.561], [2.518, 7.553, 3.561], [2.518, 0.0, 3.561], [5.036, 2.518, 3.561], [5.036, 5.036, 3.561], [5.036, 7.553, 3.561], [0.0, 0.0, 3.561], [5.031, 1.274, 4.45], [2.516, 8.798, 4.447], [-0.001, 3.764, 4.446], [2.516, 1.274, 4.45], [2.516, 3.763, 4.446], [2.52, 6.308, 4.449], [5.032, 6.309, 4.456], [-0.002, 8.796, 4.451], [1.265, 6.305, 5.34], [1.253, 1.268, 5.337], [3.772, 8.797, 5.334], [3.776, 1.275, 5.334], [1.257, 3.765, 5.33], [3.777, 3.767, 5.335], [1.259, 8.794, 5.334], [3.773, 6.304, 5.339], [3.781, 5.031, 6.177], [1.263, 5.03, 6.177], [1.25, 10.061, 6.171], [3.772, -0.001, 6.162], [1.257, 7.556, 6.284], [1.255, 2.523, 6.278], [3.776, 7.553, 6.282], [3.776, 2.524, 6.283], [0.007, 5.033, 7.018], [5.021, -0.002, 7.016], [2.512, 10.065, 7.006], [2.524, 5.032, 7.026], [2.516, 7.557, 7.212], [-0.003, 7.556, 7.209], [2.513, 2.514, 7.21], [-0.002, 2.518, 7.217], [2.512, 1.149, 8.014], [0.007, 3.876, 8.02], [5.018, 1.163, 8.02], [0.01, 6.2, 8.022], [2.526, 6.203, 8.021], [5.023, 8.913, 8.033], [2.512, 8.917, 8.026], [2.524, 3.869, 8.048], [3.798, 5.884, 8.811], [3.757, 0.84, 8.828], [1.247, 0.805, 8.828], [1.253, 9.262, 8.832], [1.279, 5.845, 8.843], [3.798, 4.232, 8.852], [1.248, 4.232, 8.853], [3.765, 9.264, 8.862], [2.363, 2.42, 10.063], [0.519, 7.504, 10.162], [4.923, 3.586, 10.507], [3.107, 8.493, 10.615], [4.915, 0.676, 10.66], [2.922, 5.66, 10.744], [2.202, 0.126, 12.46], [0.628, 5.176, 12.502], [0.908, 2.447, 12.51], [1.97, 7.465, 12.563], [3.399, 3.128, 12.842], [4.518, 8.171, 12.928], [4.665, 0.827, 14.325], [3.244, 5.823, 14.354], [0.74, 6.569, 14.729], [2.142, 1.547, 14.691], [2.077, 8.86, 15.015], [0.786, 3.807, 15.016], [4.593, 8.242, 16.445], [3.31, 3.207, 16.446], [4.586, 5.525, 16.717], [3.331, 0.497, 16.698], [2.07, 6.232, 17.075], [0.812, 1.199, 17.054], [2.061, 8.93, 18.449], [0.824, 3.885, 18.457], [3.346, 4.594, 18.815], [4.575, 9.633, 18.806], [4.601, 6.921, 19.066], [3.316, 1.881, 19.061], [2.088, 6.318, 20.498], [0.795, 1.284, 20.497], [2.171, 3.548, 20.806], [0.718, 8.585, 20.803], [4.699, 4.294, 21.186], [3.224, 9.333, 21.181]]}, "structure_relaxed_in_r2scan": {"lattice_angstrom": [[5.035, 0.0, 0.0], [0.0, 10.071, 0.0], [-1.169, -2.186, 36.615]], "species": ["Mg", "Mg", "Cu", "Cu", "Mg", "Mg", "Mg", "Mg", "Cu", "Cu", "Mg", "Mg", "C", "C", "C", "C", "C", "C", "C", "C", "C", "C", "C", "C", "C", "C", "C", "C", "C", "C", "C", "C", "C", "C", "C", "C", "C", "C", "C", "C", "C", "C", "C", "C", "C", "C", "C", "C", "C", "C", "C", "C", "C", "C", "C", "C", "C", "C", "C", "C", "C", "C", "C", "C", "C", "C", "C", "C", "C", "C", "C", "C", "C", "C", "C", "C", "C", "C", "C", "C", "C", "C", "C", "C", "C", "C", "C", "C", "C", "C", "C", "C", "C", "C", "C", "C", "C", "C", "C", "C", "C", "C", "C", "C", "C", "C", "C", "C", "C", "C", "C", "C", "C", "C", "C", "C", "C", "C", "C", "C", "C", "C", "C", "C", "C", "C", "C", "C", "C", "C", "C", "C", "C", "C", "C", "C", "C", "C", "C", "C", "C", "C", "C", "C", "C", "C", "C", "C", "C", "C", "C", "C", "C", "C", "C", "C", "C", "C", "C", "C", "C", "C", "C", "C", "C", "C", "C", "C", "C", "C", "C", "C", "C", "C", "C", "C", "C", "C", "C", "C", "C", "C", "C", "C", "C", "C", "C", "C", "Mg", "Mg", "Cu", "Cu", "Mg", "Mg", "Mg", "Mg", "Cu", "Cu", "Mg", "Mg", "Mg", "Mg", "Cu", "Cu", "Mg", "Mg", "Mg", "Mg", "Cu", "Cu", "Mg", "Mg", "Mg", "Mg", "Cu", "Cu", "Mg", "Mg", "Mg", "Mg", "Cu", "Cu", "Mg", "Mg"], "cartesian_positions_angstrom": [[0.539, 9.343, -13.753], [4.504, 4.308, -13.752], [3.024, -0.029, -13.497], [2.019, 5.006, -13.496], [1.678, 2.245, -13.394], [3.365, 7.28, -13.394], [3.922, 1.79, -11.535], [1.121, 6.826, -11.534], [4.0, 8.98, -11.44], [1.044, 3.945, -11.439], [1.448, 0.054, -10.909], [3.594, 5.089, -10.908], [2.502, 3.335, -9.761], [0.028, 3.331, -9.749], [2.54, 8.372, -9.762], [5.014, 8.366, -9.751], [2.534, 1.69, -9.744], [2.509, 6.727, -9.744], [0.028, 1.665, -9.726], [5.014, 6.7, -9.725], [3.784, 3.683, -8.937], [1.259, 8.721, -8.939], [3.791, 1.348, -8.915], [1.267, 3.679, -8.903], [1.275, 1.352, -8.906], [3.777, 8.71, -8.902], [1.252, 6.382, -8.918], [3.766, 6.391, -8.904], [1.265, -0.002, -8.098], [3.778, -0.002, -8.109], [1.259, 5.034, -8.105], [3.778, 5.034, -8.1], [1.254, 7.554, -7.932], [3.787, 2.518, -7.926], [3.772, 7.554, -7.909], [1.268, 2.518, -7.915], [2.525, 10.07, -7.176], [5.039, 5.034, -7.176], [5.035, 10.072, -7.181], [2.518, 5.031, -7.179], [2.512, 7.556, -7.071], [5.037, 7.558, -7.07], [0.009, 2.514, -7.071], [2.525, 2.519, -7.072], [-0.001, 3.788, -6.234], [5.037, 1.242, -6.228], [2.521, 1.246, -6.231], [2.523, 3.79, -6.231], [2.516, 8.828, -6.231], [2.518, 6.28, -6.235], [5.036, 8.83, -6.23], [-0.003, 6.283, -6.233], [1.263, 1.248, -5.338], [3.78, 3.794, -5.341], [1.26, 3.795, -5.347], [3.778, 1.245, -5.34], [3.776, 8.829, -5.342], [3.776, 6.281, -5.34], [1.259, 8.822, -5.34], [1.259, 6.277, -5.347], [1.259, 2.525, -4.457], [1.258, 7.547, -4.456], [3.776, 7.556, -4.456], [3.777, 2.52, -4.456], [3.776, 5.036, -4.445], [3.776, 0.001, -4.445], [1.258, -0.002, -4.448], [1.259, 5.036, -4.446], [2.518, 7.553, -3.561], [2.518, 0.0, -3.561], [2.518, 2.518, -3.561], [2.518, 5.036, -3.561], [0.0, 7.553, -3.561], [0.0, 0.0, -3.561], [0.0, 2.518, -3.561], [5.036, 5.036, -3.561], [2.518, 8.812, -2.67], [2.518, 1.259, -2.67], [2.518, 3.777, -2.67], [2.518, 6.294, -2.67], [0.0, 8.812, -2.67], [0.0, 1.259, -2.67], [5.036, 3.777, -2.67], [5.036, 6.294, -2.67], [3.777, 6.294, -1.78], [3.777, 8.812, -1.78], [3.777, 1.259, -1.78], [3.777, 3.777, -1.78], [1.259, 6.294, -1.78], [1.259, 8.812, -1.78], [1.259, 1.259, -1.78], [1.259, 3.777, -1.78], [3.777, 7.553, -0.89], [3.777, 10.071, -0.89], [3.777, 2.518, -0.89], [3.777, 5.036, -0.89], [1.259, 7.553, -0.89], [1.259, 10.071, -0.89], [1.259, 2.518, -0.89], [1.259, 5.036, -0.89], [0.0, 5.036, 0.0], [0.0, 7.553, 0.0], [0.0, 0.0, 0.0], [0.0, 2.518, 0.0], [2.518, 5.036, 0.0], [2.518, 7.553, 0.0], [2.518, 0.0, 0.0], [2.518, 2.518, 0.0], [0.0, 6.294, 0.89], [0.0, 8.812, 0.89], [0.0, 1.259, 0.89], [5.036, 3.777, 0.89], [2.518, 6.294, 0.89], [2.518, 8.812, 0.89], [2.518, 1.259, 0.89], [2.518, 3.777, 0.89], [1.259, 3.777, 1.78], [1.259, 6.294, 1.78], [1.259, 8.812, 1.78], [1.259, 1.259, 1.78], [3.777, 3.777, 1.78], [3.777, 6.294, 1.78], [3.777, 8.812, 1.78], [3.777, 1.259, 1.78], [1.259, 5.036, 2.67], [1.259, 7.553, 2.67], [1.259, 0.0, 2.67], [1.259, 2.518, 2.67], [3.777, 5.036, 2.67], [3.777, 7.553, 2.67], [3.777, 0.0, 2.67], [3.777, 2.518, 2.67], [2.518, 2.518, 3.561], [2.518, 5.036, 3.561], [2.518, 7.553, 3.561], [2.518, 0.0, 3.561], [5.036, 2.518, 3.561], [5.036, 5.036, 3.561], [5.036, 7.553, 3.561], [0.0, 0.0, 3.561], [5.035, 1.272, 4.452], [2.517, 8.799, 4.451], [0.002, 3.763, 4.45], [2.518, 1.271, 4.453], [2.519, 3.763, 4.45], [2.52, 6.308, 4.45], [5.036, 6.307, 4.452], [-0.003, 8.798, 4.45], [1.263, 6.311, 5.341], [1.256, 1.276, 5.343], [3.776, 8.793, 5.342], [3.778, 1.276, 5.344], [1.262, 3.762, 5.34], [3.778, 3.762, 5.34], [1.256, 8.794, 5.339], [3.777, 6.311, 5.343], [3.78, 5.035, 6.179], [1.267, 5.035, 6.177], [1.255, 10.068, 6.175], [3.775, -0.003, 6.176], [1.258, 7.555, 6.291], [1.257, 2.522, 6.291], [3.777, 7.553, 6.296], [3.777, 2.522, 6.292], [0.009, 5.033, 7.018], [5.03, 0.0, 7.034], [2.513, 10.067, 7.018], [2.525, 5.036, 7.037], [2.516, 7.558, 7.219], [0.003, 7.555, 7.218], [2.515, 2.518, 7.213], [-0.0, 2.522, 7.218], [2.506, 1.159, 8.013], [0.004, 3.879, 8.014], [5.026, 1.17, 8.023], [0.015, 6.194, 8.014], [2.53, 6.207, 8.023], [5.034, 8.908, 8.047], [2.514, 8.913, 8.018], [2.521, 3.869, 8.048], [3.802, 5.89, 8.832], [3.754, 0.855, 8.835], [1.246, 0.825, 8.85], [1.277, 9.251, 8.875], [1.276, 5.86, 8.853], [3.801, 4.22, 8.862], [1.242, 4.214, 8.873], [3.755, 9.255, 8.861], [2.336, 2.445, 10.027], [0.213, 7.488, 10.022], [4.836, 3.574, 10.537], [2.797, 8.59, 10.557], [4.905, 0.677, 10.638], [2.677, 5.715, 10.639], [2.14, 0.2, 12.486], [0.458, 5.241, 12.492], [0.808, 2.483, 12.58], [1.822, 7.505, 12.606], [3.296, 3.171, 12.857], [4.37, 8.216, 12.872], [4.573, 0.84, 14.378], [3.116, 5.868, 14.39], [0.601, 6.639, 14.772], [2.057, 1.606, 14.766], [2.023, 8.904, 15.046], [0.645, 3.866, 15.039], [4.537, 8.327, 16.544], [3.171, 3.292, 16.537], [4.478, 5.596, 16.79], [3.239, 0.565, 16.783], [1.964, 6.33, 17.141], [0.718, 1.292, 17.132], [1.971, 9.016, 18.57], [0.726, 3.976, 18.57], [3.249, 4.711, 18.918], [4.484, 9.748, 18.919], [4.555, 7.019, 19.164], [3.179, 1.983, 19.159], [2.045, 6.453, 20.664], [0.656, 1.418, 20.662], [2.084, 3.677, 20.94], [0.62, 8.714, 20.94], [4.601, 4.456, 21.325], [3.139, 9.491, 21.324]]}}], "run_times": ["structure search with the learned potential PET-MAD (224 atoms): 948 s on 16 vCPUs (AMD EPYC).", "r²SCAN relaxation in our DFT code (224 atoms): 823 s on 16 vCPUs (Intel Xeon).", "r²SCAN single point in our DFT code (224 atoms): 1,317 s on 16 vCPUs (Intel Xeon)."]}